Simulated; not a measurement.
{"compound": "Cu4Ni2(dmae)4(acac)2(OH)2Cl4", "formula": "C26H56Cl4Cu4N4Ni2O10", "g_per_mol": 1098.1, "ligands_with_charges_guessed_from_their_bond_lengths": {"dmae": "CN(C)CC[O-], bound by 1 N and 1 O to 3 metal atoms", "acac": "CC(=O)C=C(C)[O-], bound by 2 O", "OH": "[OH-], bound by 1 O to 3 metal atoms", "Cl": "[Cl-], bound by 1 Cl"}, "crystal": "The start is a measured structure (at 150 K, Hamid et al., 2006, doi:10.1021/ic060119u; COD 4332201). As it's used here, it's in P2_1/c and is made of molecules, with 2 C26H56Cl4Cu4N4Ni2O10 in a primitive cell.", "method": "Plane-wave PAW DFT in VASP 6.6.1, at 520 eV, without spin–orbit coupling. rev-vdW-DF2 relaxed the crystal, with its cell and in its starting symmetry unless a mode at Γ proved clearly unstable, and the free molecule. r²SCAN-D4, r²SCAN+rVV10 and, in all but the dearest crystals, PBE0-D4 are single points on those structures. The compound is taken to stay this crystal and to evaporate whole: melting, other crystal forms, the loss of a ligand and decomposition weren't calculated, so a value doesn't show that it can be sublimed. Each molecule is in a cube that keeps it over 9 Å from its images, with a dipole correction. The crystal's k-mesh is 2×2×1 for its energies, in a primitive cell of 10.6×10.6×19.4 Å, and repeats over at least 10.5 Å for its relaxation. PBE0's exact exchange is cut off at 7 Å in both phases. No larger or smaller molecule was tried in the vapour.", "known_errors": ["In a check against measurements, rev-vdW-DF2 met our marks for enthalpies and temperatures, but missed our mark for changes between like compounds. They're mostly halides, carbonyls, cyclopentadienyls and β-diketonates, with no amide or alkoxide. Some vibrations, single points and gases' shapes were redone after its first scores.", "On 69 measured crystals the enthalpy's mean error was 13% in rev-vdW-DF2, 13% in r²SCAN-D4, 19% in r²SCAN+rVV10 and 11% in PBE0-D4, with biases of +8%, +3%, +17% and +3%. Part of that is the measurements', as two of one compound differ by 13% on average, in the 39 that have several. In rev-vdW-DF2 the change between 92 like pairs was off by 14 kJ/mol (81% of its mean size), with the right sign in 40 of the 53 changes of 10 kJ/mol or more.", "On 29, the kelvins at which a measured pressure is reached were off by 8%, 12%, 8% and 12%, in that order of methods, and the pressures by a mean 1.0, 1.6, 1.0 and 1.7 powers of ten. For the 16 metal-organics, hypothetical packings included, log10 of the calculated pressure over the measured one averaged +1.2, +1.9, +0.1 and +2.4, and 9 M(acac)3's entropies of sublimation were 12 to 20% too high, which r²SCAN+rVV10's high enthalpies offset.", "Hypothetical packings were off by 24% in 25 enthalpies and 15% in 6 temperatures, in rev-vdW-DF2. The worst temperature, ZrBr4's, was off by -44%.", "A second DFT program, our DFT code, repeated 44 early crystals' static energies on the same structures. It differed by a mean 1.5% in r²SCAN+rVV10, but was always lower in rev-vdW-DF2: by 4 to 7% for compounds with carbon, and by up to 18% for halides.", "In small crystals, 680 eV (six tested) or finer grids (five) moved the static energies by 0.6% at most. Another 3 Å on the least vacuum and the mesh's least repeat (eleven) moved them by up to 0.3%, or 2% in SbI3. A larger cell for the vibrations moved six crystals' entropies by up to 1.6%, and their lowest optical modes by up to 7%, but in 39 whose first cell had forces of over 0.04 eV/Å it moved the entropy by up to 6%, and in 17 of those a low mode by 10 to 58%. ", "For a random 30 early molecules of over 35 atoms, a longer search of the gas's shapes, from another seed, gained at most 0.6 kJ/mol (0.3% of the static energy). "], "spin": {"net_unpaired_electrons": "2 (partly opposed)", "about": "The lowest that a first search found in r²SCAN, for the molecule in its starting shape. It's held in both phases, with the crystal's molecules parallel. The others may differ in a metal's own spin, and so needn't be a ladder of couplings. A second search started with some metals' moments reversed or lowered, and the others are the lowest from both. It found a state with 0 net unpaired electrons 6.1 kJ/mol under the first search's lowest (2.5% of the first static energy), but nothing else was calculated in that state.", "others_in_kJ_per_mol_above_it": {"0 (opposed spins)": -6, "2 (partly opposed), in another arrangement": -5, "4 (partly opposed)": -4, "6 (partly opposed)": 1, "8": 5, "10": 287, "0": 379}}, "sublimation": [{"change": "Cu4Ni2(dmae)4(acac)2(OH)2Cl4, crystal → Cu4Ni2(dmae)4(acac)2(OH)2Cl4, gas", "static_energy_kJ_per_mol": {"rev-vdW-DF2": 243.8, "r²SCAN-D4": 228.6, "r²SCAN+rVV10": 255.4, "PBE0-D4": 226.6, "range": "28.8 kJ/mol, 12% of their mean size"}, "enthalpy_at_298_K_kJ_per_mol_guessed_as_2RT_less": {"rev-vdW-DF2": 238.9, "r²SCAN-D4": 223.7, "r²SCAN+rVV10": 250.4, "PBE0-D4": 221.7, "range": "28.7 kJ/mol, 12% of their mean size"}}], "parts_of_the_first_static_energy_kJ_per_mol": {"parting_the_rigid_molecules_in_rev-vdW-DF2": 265.6, "their_relaxing_in_the_gas_in_rev-vdW-DF2": -21.8, "the_D4_term_of_r²SCAN-D4": 126.9, "the_D4_term_of_PBE0-D4": 197.8}, "in_rev-vdW-DF2": {"mean_bonds_Å": {"measured": {"Cu–Cl": 2.239, "Ni–O": 2.057, "Cu–N": 2.017, "Cu–O": 2.032, "Cu to Cu (bridged, and perhaps no bond)": 2.88}, "relaxed_crystal": {"Cu–Cl": 2.251, "Ni–O": 2.038, "Cu–N": 2.039, "Cu–O": 2.071, "Cu to Cu (bridged, and perhaps no bond)": 2.912}, "gas": {"Cu–Cl": 2.222, "Ni–O": 2.038, "Cu–N": 2.053, "Cu–O": 2.08, "Cu to Cu (bridged, and perhaps no bond)": 2.901}}, "crystal": {"density_g_per_cm3": 1.7, "short_contacts_between_molecules_Å": {"Cl···H": 2.64, "C···H": 2.67, "H···H": 2.21}, "space_group": "P2_1/c", "hall_symbol": "-P 2ybc", "cell_Å_and_degrees": [10.56, 10.611, 20.568, 90.0, 111.453, 90.0], "fractional_sites": "Cu 0.2196 0.9314 0.3704; Cu 0.4941 0.8478 0.3905; Ni 0.5010 0.1244 0.4609; Cl 0.0588 0.7976 0.3756; Cl 0.3659 0.7327 0.2975; O 0.3888 0.2783 0.4505; O 0.6222 0.2036 0.4189; O 0.3646 0.8292 0.4404; O 0.3717 0.0416 0.3721; O 0.5964 0.9496 0.4754; N 0.0975 0.0527 0.2963; N 0.6650 0.8552 0.3677; C 0.5148 0.4062 0.3994; C 0.4071 0.3818 0.4227; C 0.6180 0.3202 0.4015; C 0.3054 0.4849 0.4178; C 0.7353 0.3631 0.3817; C 0.9781 0.0988 0.3106; C 0.0507 0.9837 0.2289; C 0.1872 0.1608 0.2947; C 0.7187 0.7248 0.3776; C 0.6398 0.8984 0.2957; C 0.7598 0.9434 0.4196; C 0.3295 0.1116 0.3085; C 0.7385 0.9351 0.4886; H 0.5190 0.5006 0.3792; H 0.2039 0.4436 0.4063; H 0.3016 0.5557 0.3780; H 0.3346 0.5313 0.4693; H 0.8314 0.3407 0.4249; H 0.7316 0.4645 0.3705; H 0.7336 0.3105 0.3351; H 0.9158 0.1625 0.2684; H 0.0129 0.1493 0.3608; H 0.9163 0.0178 0.3140; H 0.9860 0.9049 0.2324; H 0.1388 0.9453 0.2191; H 0.9927 0.0479 0.1860; H 0.1919 0.2242 0.3379; H 0.1422 0.2119 0.2446; H 0.8178 0.7215 0.3709; H 0.6444 0.6639 0.3390; H 0.7319 0.6917 0.4305; H 0.6029 0.9963 0.2894; H 0.5626 0.8377 0.2587; H 0.7349 0.8943 0.2848; H 0.7339 0.0395 0.3991; H 0.8662 0.9218 0.4258; H 0.3319 0.0499 0.2654; H 0.4002 0.1905 0.3130; H 0.7728 0.8438 0.5152; H 0.7977 0.0117 0.5230; H 0.3239 0.7454 0.4379"}, "gas": {"Cu4Ni2(dmae)4(acac)2(OH)2Cl4": {"search": "The learned potential OrbMol-v2 relaxed 24 shaken starts, with any groups turned, and no other isomer tried. DFT relaxed the shape that it has in the crystal's start, and the potential's lowest. The first ended lower, by 3.7 kJ/mol. Its first single points settled in a higher electronic state, so each method's is the lowest from 4 starts.", "ligand_atoms_at_bonding_distance": "Cu has 1 Cl and 1 N and 2 O (×2); Ni has 6 O (×2); Cu has 1 Cl and 1 N and 3 O (×2)", "dipole_D_in_r²SCAN": 0.28, "structure_Å": "Cu -1.137 2.886 -1.075; Cu 1.119 -2.882 1.050; Cu -1.547 1.656 1.538; Cu 1.597 -1.675 -1.527; Ni -1.196 -0.641 -0.725; Ni 1.194 0.655 0.733; Cl 0.142 4.671 -1.413; Cl -0.179 -4.663 1.372; Cl -2.520 3.647 1.687; Cl 2.614 -3.643 -1.593; O -1.489 -1.083 -2.656; O -2.799 -1.661 -0.163; O 1.485 1.107 2.650; O 2.802 1.668 0.155; O 0.000 2.310 0.452; O -0.002 -2.300 -0.494; O -2.089 1.170 -0.784; O 2.084 -1.166 0.793; O -0.680 -0.104 1.220; O 0.708 0.081 -1.205; N -2.555 3.248 -2.518; N 2.502 -3.251 2.532; N -2.630 0.712 2.998; N 2.613 -0.727 -3.031; C -2.902 -2.955 -2.170; C 2.915 2.965 2.159; C -2.115 -2.146 -3.013; C -3.203 -2.688 -0.818; C 2.119 2.168 3.003; C 3.218 2.690 0.809; C -1.941 -2.549 -4.459; C -4.032 -3.675 -0.036; C 1.939 2.578 4.446; C 4.065 3.663 0.027; C -1.984 3.686 -3.805; C -3.426 4.311 -1.967; C 1.894 -3.676 3.806; C 3.377 -4.326 2.012; C -3.288 1.961 -2.679; C 3.245 -1.971 2.705; C -2.071 1.208 4.274; C -4.081 0.970 2.943; C 1.989 -1.205 -4.282; C 4.062 -0.999 -3.051; C -2.353 -0.739 2.806; C 2.361 0.724 -2.810; C -3.398 1.270 -1.332; C 3.384 -1.281 1.360; C -0.921 -0.947 2.349; C 0.941 0.947 -2.320; H -3.334 -3.855 -2.606; H 3.356 3.862 2.594; H -2.059 -1.667 -5.106; H -2.649 -3.329 -4.767; H -0.916 -2.930 -4.605; H -3.355 -4.224 0.641; H -4.549 -4.397 -0.680; H -4.764 -3.139 0.587; H 2.058 1.698 5.097; H 2.644 3.361 4.752; H 0.912 2.956 4.586; H 3.404 4.208 -0.669; H 4.576 4.390 0.671; H 4.804 3.115 -0.576; H -2.791 3.860 -4.542; H -1.308 2.908 -4.186; H -1.411 4.608 -3.648; H -2.824 5.218 -1.823; H -3.825 4.005 -0.991; H -4.259 4.520 -2.665; H 2.681 -3.852 4.565; H 1.215 -2.890 4.166; H 1.317 -4.594 3.641; H 2.770 -5.227 1.855; H 3.807 -4.029 1.047; H 4.187 -4.540 2.736; H -2.688 1.319 -3.344; H -4.275 2.141 -3.151; H 2.641 -1.324 3.361; H 4.223 -2.161 3.193; H -2.557 0.697 5.128; H -2.247 2.290 4.341; H -0.990 1.017 4.304; H -4.470 0.626 1.975; H -4.258 2.048 3.038; H -4.596 0.425 3.758; H 2.435 -0.689 -5.154; H 2.155 -2.288 -4.370; H 0.908 -1.009 -4.256; H 4.503 -0.668 -2.101; H 4.225 -2.078 -3.161; H 4.542 -0.453 -3.886; H -3.018 -1.101 2.010; H -2.567 -1.296 3.741; H 3.048 1.062 -2.022; H 2.566 1.294 -3.739; H -4.050 1.842 -0.641; H -3.838 0.265 -1.456; H 4.038 -1.861 0.679; H 3.833 -0.281 1.491; H -0.188 -0.698 3.141; H -0.797 -2.012 2.073; H 0.190 0.729 -3.103; H 0.843 2.007 -2.021; H 0.395 3.151 0.770; H -0.402 -3.148 -0.790"}}}, "doubts": ["Some of these results are doubtful; see the notes after them."], "notes_on_the_results": {"doubts": ["The crystal has no vibrations. The runs for its vibrations settled in different electronic states.", "Free Cu4Ni2(dmae)4(acac)2(OH)2Cl4 has no vibrations. The runs for its vibrations settled in another electronic state."]}, "run_times": ["r²SCAN single point on a molecule, to choose its spin, in VASP, 23 runs (106 atoms): 215 to 1,248 s each on 32 vCPUs (AMD EPYC, Intel Xeon).", "rev-vdW-DF2 relaxation of a crystal and its cell in VASP (212 atoms): 3,217 s on 32 vCPUs (AMD EPYC).", "rev-vdW-DF2 force constants of a crystal by finite differences in VASP, 18 runs (212 atoms): 5,174 to 10,586 s each on 32 vCPUs (AMD EPYC, Intel Xeon).", "single points on a crystal, up to r²SCAN+rVV10, in VASP (212 atoms): 3,292 s on 32 vCPUs (AMD EPYC).", "single points on a crystal, up to PBE0, in VASP (212 atoms): 25,046 s on 32 vCPUs (AMD EPYC).", "rev-vdW-DF2 single point on a molecule in its crystal's shape, in VASP (106 atoms): 1,039 s on 32 vCPUs (AMD EPYC).", "a search of a molecule's shapes, with the learned potential OrbMol-v2 (106 atoms): 545 s on 8 vCPUs (Intel Xeon).", "rev-vdW-DF2 relaxation of a molecule in VASP, 2 runs (106 atoms): 7,122 to 8,190 s each on 32 vCPUs (AMD EPYC).", "rev-vdW-DF2 force constants of a molecule by finite differences in VASP, 40 runs (106 atoms): 4,864 to 12,925 s each on 32 vCPUs (AMD EPYC, Intel Xeon).", "single points on a molecule, up to r²SCAN+rVV10, in VASP, 4 runs (106 atoms): 4,607 to 12,176 s each on 32 vCPUs (AMD EPYC).", "single points on a molecule, up to PBE0, in VASP, 4 runs (106 atoms): 4,627 to 17,671 s each on 32 vCPUs (AMD EPYC)."]}